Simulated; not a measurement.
{"formula": "K2Mn(SO4)2·2H2O", "space_group": "P-1", "property": "each d shell's own U and V, and the gap and moments with them", "method": {"name": "linear response for U and V in r²SCAN, starting from the crystal as relaxed in r²SCAN+U (U = 1.7 eV on Mn)", "program": "dft", "settings": {"element": "Mn"}, "run_in": "r²SCAN+U+V", "as_run": ["The DFT code calculated U and V by linear response in r²SCAN, from small finite shifts of the levels, in the ground state's magnetic order and with no atom moved, and repeated that until they were self-consistent."], "by_quantity": ["band gap, spin moment of Mn: r²SCAN with its own U and V"], "in_general": "U, the repulsion within a d shell, and V, that with the ligands' p shells, come from their occupations' response to shifted levels, self-consistently in r²SCAN, on the ground state's structure and magnetic order. A U belongs to its functional and orbitals, here the 2+ ions'. Gaps missed measured ones by 0.4 eV on average in chlorides, bromides and chalcogenides, and 1 in oxides. MnF₂'s is over 3 eV too narrow. The DFT code calculates the states, their responses and each U and V. Our own scripts take means, gaps and orbitals' shares from its outputs, and the middle of any V that it gives only as a range.", "caveats": ["U and V are calculated, but the orbitals on which they act were chosen here partly for giving gaps nearer to some measured ones, perhaps including this crystal's."]}, "notes": ["The DFT code calculated U and V by linear response in r²SCAN, from small finite shifts of the levels, in the ground state's magnetic order and with no atom moved, and repeated that until they were self-consistent."], "structure": {"cell": {"a": 6.543, "b": 7.312, "c": 10.693, "alpha": 72.76, "beta": 74.07, "gamma": 69.93}, "sites": [["K", "2i", 0.2102, 0.249, 0.0994], ["K", "2i", 0.2635, 0.733, 0.43], ["Mn", "2i", 0.2465, 0.0321, 0.7496], ["H", "2i", 0.1616, 0.4315, 0.7173], ["H", "2i", 0.2638, 0.6563, 0.8612], ["H", "2i", 0.3694, 0.6769, 0.7082], ["H", "2i", 0.3659, 0.3355, 0.7923], ["S", "2i", 0.2559, 0.7748, 0.075], ["S", "2i", 0.2679, 0.2274, 0.4138], ["O", "2i", 0.0746, 0.3693, 0.36], ["O", "2i", 0.1113, 0.8752, 0.1846], ["O", "2i", 0.142, 0.6585, 0.0417], ["O", "2i", 0.1903, 0.1068, 0.5468], ["O", "2i", 0.235, 0.7271, 0.7721], ["O", "2i", 0.2931, 0.3187, 0.729], ["O", "2i", 0.3087, 0.9327, 0.9558], ["O", "2i", 0.3929, 0.087, 0.323], ["O", "2i", 0.4165, 0.3324, 0.4255], ["O", "2i", 0.4646, 0.6446, 0.1184]], "relaxed_in": "r²SCAN+U (U = 1.7 eV on Mn)", "starting_structure": "a measured one from the Crystallography Open Database"}, "values": {"mean_U_by_linear_response_in_r²SCAN_in_eV": 5.85, "mean_V_to_the_ligands_by_linear_response_in_r²SCAN_in_eV": 1.05, "band_gap_by_r²SCAN+U+V_in_eV": 5.62, "band_gap_by_r²SCAN+U_with_its_own_U_and_no_V_in_eV": 5.64, "largest_moment_of_an_atom_by_r²SCAN+U+V_in_μB": 4.33}, "notes_on_the_results": {"notes": ["U: Mn 5.85 eV. V: Mn–O 0.74 eV at 2.16 Å and 1.18 eV at 2.22 Å, with 0.59 to 1.34 eV at lengths between.", "Raising the d levels of one Mn atom drives electrons out of its shell at 0.0254 per eV with the potential held, and at 0.0224 once the other electrons have responded. U is roughly the difference of those two rates' reciprocals.", "Occupations of the natural d orbitals, out of 1: Mn, 5.13 electrons, majority 1.00 × 5 and minority 0.06 × 2, 0.01 × 3.", "Band gap: U and V give 5.62 eV, the same U alone gives 5.64 eV, and plain r²SCAN gives 4.00 eV.", "Moments within atomic spheres, with U and V, with the same U alone and with neither, in turn: Mn 4.33, 4.34 and 4.26 μB.", "Within 0.3 eV of the k-mesh's band edges, the valence band is 79% O p and 19% Mn d, and the conduction band almost wholly of other orbitals than Mn d, O p and S p. Here d is counted on the 2+ ions' orbitals, and the other orbitals are all the rest, such as s bands and the other cations' empty shells. So large a U sinks the filled d levels too far: the top came out mostly O p even in oxides whose real top is a 3d shell's, such as LiCoO₂, so this can't show whether the real top is d or p."]}, "run_times": {"this_calculation": ["r²SCAN+U+V self-consistent Hubbard parameters by finite-difference linear response in the cell and a supercell, with ground states and bands (304 atoms, 1 k-point, spin-polarised): 64 min on 60 vCPUs (AMD EPYC)."]}}